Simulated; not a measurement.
{"material": "amorphous Ga₈Te₇₁Se₂₁", "family": "selector and phase-change alloys", "design": {"base": "Te", "second": "Ga", "second_percent": 8, "third": "Se", "third_percent": 21, "fourth": null, "fourth_percent": 0}, "nominal_atomic_percent": {"Ga": 8.0, "Se": 21.0, "Te": 71.0}, "method": "One cell of this glass. A learned potential (a NEP) made a melt of about 100 atoms at 1400 K. The DFT code then cooled it on r²SCAN+rVV10's own forces, from 1200 to 300 K at 14 K/ps under 0.3 GPa, at Γ, with large-core PAW datasets, a cutoff of 300 eV, a smearing of 0.15 eV, steps of 10 fs and a loose convergence of the electrons. It then relaxed the atoms and the volume at 0 K, with its usual datasets. One cell's values scatter about the glass's. The load was chosen to bring six trial glasses near their measured densities when a learned potential cooled them. So fast a quench leaves more disorder than a real glass has, and the composition may really crystallise or unmix. The DFT code calculated the cells in r²SCAN+rVV10 at Γ, without spin. A cell counts as relaxed if no force is over 0.15 eV/Å. A learned potential proposes how the ions follow a strain or a field, and directions in which it slides are pinned. That can leave one cell's modulus a fifth too high. The moduli are Voigt's averages, an upper bound. Neighbours are counted within 0.4 Å of the sum of their covalent radii but not across four-membered rings, and their means are over the atoms. The mean bond length averages each kind of bond's median. The formation energy is from the elements' crystals, in the same build and at the same cutoff but on their own k-meshes, with no correction. The electrons' responses are plain r²SCAN's. ε∞ and the Born charges are by perturbation theory, on a shifted 2×2×2 mesh. The spectrum is the DFT code's, of independent electrons on a 2×2×2 mesh, with the empty bands raised by HSE06's shift. Tauc's line is fitted where α is 100,000 to 400,000 per cm. The index is at 1550 nm, from that spectrum alone. The index leaves out the defects' absorption, below the Tauc gap or under 0.25 eV in r²SCAN. From that cut up to the foot of the range of Tauc's fit, or to 0.2 eV above the cut if that is higher, ε₂ is capped by a curve of Tauc's form, (1 − cut/E)², which is scaled to meet the spectrum there, so that ε₂ falls to zero with no step. That shape is a choice. The cut, and the share of ε₂ that the cap keeps, are the whole glass's. A nearly gapless cell's index can be a fifth from the others'. In plain r²SCAN this cell's gap is 0.53 eV at Γ, but 0.41 eV on the spectrum's mesh, so a gap at Γ overstates its band gap.", "check_against_measurements": "None of these values has been checked against measurements.", "atoms_in_the_cell": {"Ga": 8, "Se": 21, "Te": 71}, "density_g_per_cm3": 5.347, "youngs_modulus_gpa": null, "mean_coordination": 2.38, "mean_bond_length_angstrom": 2.683, "formation_energy_ev_per_atom": -0.007, "static_dielectric_constant": 29.194, "refractive_index": 4.058, "tauc_gap_ev": 0.821, "bulk_modulus_gpa": null, "shear_modulus_gpa": null, "electronic_dielectric_constant": 15.21, "hse06_gap_between_levels_at_gamma_ev": 0.752, "failures": [], "structure_relaxed_by_dft": {"cubic_cell_side_angstrom": 15.186, "positions_angstrom": {"Ga": [[6.639, 5.944, 8.082], [10.855, 1.722, 6.412], [14.351, 7.735, 3.856], [6.928, 11.628, 5.175], [10.719, 10.816, 11.036], [9.762, 4.691, 10.047], [11.579, 9.425, 2.135], [9.453, 13.675, 5.969]], "Se": [[3.724, 6.611, 10.201], [6.622, 7.052, 13.814], [6.734, 12.237, 11.486], [11.414, 14.819, 5.349], [1.054, 0.906, 7.222], [0.258, 7.435, 12.613], [7.549, 15.182, 5.809], [2.352, 1.738, 4.49], [1.267, 7.882, 5.045], [15.034, 7.2, 1.546], [4.497, 7.065, 8.052], [12.941, 9.65, 4.051], [11.912, 7.588, 8.385], [9.297, 11.553, 4.917], [13.464, 12.212, 9.068], [6.014, 12.593, 3.149], [12.946, 6.063, 4.824], [10.04, 5.789, 0.23], [9.338, 8.677, 2.645], [10.724, 3.335, 4.635], [11.362, 11.55, 0.981]], "Te": [[8.346, 13.564, 2.543], [10.78, 2.211, 10.147], [13.281, 4.515, 11.878], [7.822, 4.842, 14.5], [8.425, 7.349, 6.801], [3.621, 14.961, 3.471], [5.333, 11.252, 13.356], [5.627, 10.583, 8.777], [3.144, 11.213, 4.531], [3.918, 9.182, 11.471], [6.522, 4.832, 2.229], [10.94, 6.056, 11.946], [4.933, 5.178, 4.628], [0.809, 10.888, 14.548], [7.071, 0.377, 0.961], [5.306, 2.037, 13.837], [8.062, 7.777, 11.851], [14.767, 11.852, 6.711], [11.203, 0.157, 2.175], [4.003, 13.59, 14.048], [0.796, 4.345, 14.764], [10.483, 5.531, 7.545], [3.46, 8.727, 2.073], [10.322, 2.486, 13.77], [14.448, 4.107, 5.359], [2.328, 12.468, 10.706], [2.752, 3.818, 7.17], [0.539, 1.2, 9.733], [11.31, 13.354, 11.614], [6.771, 3.848, 6.388], [6.072, 8.717, 2.863], [14.244, 14.545, 6.584], [4.143, 4.856, 0.596], [9.874, 9.608, 13.262], [10.856, 15.132, 14.566], [14.084, 13.146, 11.737], [13.541, 9.044, 13.142], [12.963, 3.359, 14.376], [14.129, 13.098, 14.677], [8.95, 11.594, 0.213], [12.751, 7.601, 0.455], [2.852, 12.029, 0.813], [7.18, 4.988, 10.434], [0.67, 8.25, 7.516], [2.524, 8.095, 13.643], [3.697, 3.309, 11.9], [9.859, 6.21, 2.729], [2.907, 15.17, 10.525], [6.378, 13.196, 7.404], [14.017, 2.585, 3.078], [9.336, 2.11, 2.876], [13.076, 9.858, 10.104], [9.032, 13.201, 8.654], [2.941, 11.303, 8.256], [5.839, 9.299, 5.625], [15.02, 14.337, 3.265], [9.261, 10.412, 8.864], [14.219, 6.356, 8.577], [8.053, 14.012, 12.955], [2.706, 6.069, 2.663], [1.377, 2.297, 13.026], [1.457, 2.861, 2.104], [1.786, 4.51, 9.616], [4.913, 2.191, 7.68], [8.826, 1.324, 8.092], [3.437, 13.543, 6.005], [0.523, 15.107, 0.58], [12.634, 2.776, 8.092], [0.438, 11.659, 3.65], [7.104, 1.172, 11.869], [5.583, 1.73, 2.863]]}}, "notes_on_the_results": {"why_null": "Values of youngs_modulus_gpa, bulk_modulus_gpa and shear_modulus_gpa that aren't known to be sound are left out."}, "run_times": ["melt and quench on a learned NEP in LAMMPS, and an anneal on PET-MAD-S 1.6, of which only 4 hot melts are used here, 6 runs (100 atoms): 960 to 1,255 s each on 4 vCPUs (AMD EPYC).", "r²SCAN+rVV10 dynamics in the DFT code, for one of a quench's four stages, 16 runs (100 atoms): 189 to 289 s each on one H100.", "r²SCAN+rVV10 relaxation, 4 runs (100 atoms): 617 to 1,636 s each on 8 vCPUs (Intel Xeon).", "r²SCAN optical spectrum and HSE06 levels in the DFT code, 4 runs (100 atoms): 149 to 556 s each on 16 vCPUs (AMD EPYC, Intel Xeon).", "r²SCAN+rVV10 elastic constants in the DFT code, with the ions' moves proposed by the learned potential PET-MAD-S 1.6, 4 runs (100 atoms): 248 to 352 s each on 16 vCPUs (AMD EPYC, Intel Xeon).", "r²SCAN response to a field in the DFT code, 3 runs (100 atoms): 25 to 37 s each on one H100.", "r²SCAN+rVV10 force constants in the DFT code, along moves proposed by the learned potential PET-MAD-S 1.6, 3 runs (100 atoms): 119 to 295 s each on 16 vCPUs (AMD EPYC, Intel Xeon)."]}